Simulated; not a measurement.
{"formula": "Zn2BeO3", "space_group": "Imm2", "property": "point defect", "of": {"defect": "N on O's site", "site": ["O", "4d", 0, 0.1483, 0.2114]}, "method": {"name": "HSE06 supercell at one k-point, with the atoms held where r²SCAN left them after a search in PBEsol, and corrected for its size", "program": "VASP 6.6.1, with our DFT code for the band gap and the permittivities, and pydefect 0.10.1 for the correction", "known_error": "Only two deep acceptors' levels were checked, which were 0.06 and 0.13 eV deeper than measured."}, "notes": ["Only the nearest neighbours are listed, so longer bonds may be left out.", "The remaining notes are on the crystal's structure and ground state.", "The gap of an oxide of Zn, Cd, In or tetravalent Sn in r²SCAN is often half the real one."], "caution": "Some of these results are doubtful; see the notes after them.", "values": {"host_band_gap_eV": 3.57, "stable_charges": null, "transition_levels": [{"charges": "+2/0", "above_valence_band_eV": null, "below_conduction_band_eV": null}, {"charges": "0/-1", "above_valence_band_eV": 1.9, "below_conduction_band_eV": 1.67}]}, "structure": {"cell": {"a": 2.985, "b": 9.104, "c": 4.371}, "sites": [["Zn", "4d", 0, 0.3382, 0], ["Be", "2a", 0, 0, 0.0028], ["O", "2b", 0, 0.5, 0.298], ["O", "4d", 0, 0.1483, 0.2114]], "relaxed_in": "r²SCAN", "starting_structure": "a calculated one from the Alexandria database"}, "ground_state": {"method": "r²SCAN", "program": "our DFT code", "energy_above_hull_meV_per_atom": 64, "magnetic_order": "none"}, "notes_on_the_results": {"notes": ["Charges from +3 to −1 were calculated, in a supercell of 96 atoms whose images lie 10.6 Å apart. There, at one mean-value k-point, away from Γ, VASP relaxed 17 defect structures with PBEsol, and then, with r²SCAN, the best at each charge that the defect held. A relaxation stops, often at its first step in the second functional, once it is predicted to gain under 4 meV more in the first or 8 meV in the second, and that gain is counted. One that runs out of steps may have up to 50 meV left. The size correction (after Kumagai and Oba) uses a static permittivity of 8.0 to 10.5 by axis. Of two sites it is on the one that is lowest at a charge of −1, by 0.03 eV in PBEsol. Its other charges were started only there, and on another site its levels may differ.", "VASP then ran HSE06 on five of the defect's structures and on the perfect cell, with the atoms held. Those are the states that were stable in r²SCAN or might become so, and the hybrid hasn't tested any other charge. The valence-band top is the perfect cell's highest level, moved by r²SCAN's step from its k-point to the true top, and the gap of 3.6 eV is HSE06's by our DFT code.", "The study in r²SCAN has these doubts. The closed shell at a charge of +1 came out unstable beside a stable open one, from whose structure it wasn't started. So a lower form or spin of it may have been missed, and its energy and levels aren't settled. The hybrid ran only on its structures, so a level beside a charge of +1 isn't settled here either.", "As the Fermi level rises through the gap, the defect's charge seems to go from +2 to 0, then −1. (+2/0) isn't settled, and came out 0.62 eV above the valence-band top and 2.95 eV below the conduction-band bottom. It takes more than one electron at once (negative U), and there the charge +1 lies 1.02 eV higher. (0/−1) lies 1.90 eV above the valence-band top and 1.67 eV below the conduction-band bottom.", "Counting from the valence-band top, the study from r²SCAN's energies, in the same gap, has (+2/0) at 0.50 eV; (0/−1) at 2.05 eV. Not all of that study's levels are settled.", "At a charge of −1, it has 1 Be at 1.61 Å and 3 Zn at 1.90 Å, where O had 1 Be at 1.63 Å and 3 Zn at 1.96 Å. At a charge of 0, with one unpaired electron and 61% of the atoms' spin on one N, it has 1 Be at 1.67 Å and 3 Zn at 1.94 to 1.98 Å, where O had 1 Be at 1.63 Å and 3 Zn at 1.96 Å. At a charge of +2, with one unpaired electron and 79% of the atoms' spin on one N and one O, it has 1 O at 1.41 Å, 1 Be at 1.74 Å and 2 Zn at 2.04 to 2.10 Å, where O had 1 Be at 1.63 Å and 3 Zn at 1.96 Å (of which 1 Zn is now 2.50 Å away), and lies 0.5 Å off the site, and one O atom has moved 0.9 Å towards the defect's site.", "At a charge of +2, HSE06 leaves a force of 1.0 eV/Å, net of any in the perfect cell, on an atom, so that state might gain up to some tenths of an eV by relaxing.", "HSE06 often makes so wide a gap too narrow, by a few tenths of an eV or, in the widest, by over 2 eV, so levels may lie further from one edge or both than is given, and one just inside the true gap may be missed."]}, "run_times": {"this_property": ["Our DFT code, r²SCAN single point (6 atoms, 144 k-points): 5 s on 4 vCPUs (Intel Xeon 6975P-C).", "Our DFT code, HSE06 single point (6 atoms, 144 k-points): 10 s on 16 vCPUs (AMD EPYC).", "Our DFT code, r²SCAN single point with band energies (6 atoms, 384 k-points, bands at 4 k-points): 4 s on 4 vCPUs (AMD EPYC).", "Our DFT code, r²SCAN DFPT Γ-point phonons, permittivity and Born charges with their ground state (6 atoms, 243 k-points, further k-points of its own for the field's response): 36 s on 4 vCPUs (Intel Xeon 6975P-C).", "pydefect, finite-size charge corrections, 23 runs: 2 to 3 s each on 4 vCPUs (AMD EPYC), summing to 61 s.", "Its runs, timed or not, include those on the perfect crystal, and the semilocal search for the defect's structures."]}}